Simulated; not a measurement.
{"formula": "TiTa6Nb", "space_group": "Amm2", "property": "relaxed structure and formation energy", "method": {"name": "r²SCAN", "program": "dft", "known_error": "On alloys and other crystals with few anions or none in our tests, it missed measured formation enthalpies by 0.05 eV per atom and volumes by 1.5% on average. Its competing phases and elements may have used any of our builds. Put on one zero, their energies agreed within 0.13 meV per atom in nine of ten, but about one magnetic run in fifty ended in another state."}, "notes": ["A learned potential took the relaxation's first steps, and DFT finished it. No distortion of lower symmetry was looked for, except any that an order of spins or orbitals brings, so the crystal may be unstable against one.", "The values with spin–orbit coupling rest on a further run, with no atom moved and the spins started along c. All the others leave it out.", "The hull is built from a list of measured and predicted phases of these elements, in the same method. Most of those were relaxed by a learned potential and then loosely by DFT, which in a few left the potential's cell as it was.", "In our tests the cohesive energies of 22 transition metals missed by 0.4 eV per atom on average, and a compound carries its elements' errors in proportion.", "The states at the Fermi level are averaged over about 0.1 eV.", "A label such as Ta1 counts that element's sites, in the structure's order.", "The formation energy is relative to ω-Ti (lower in r²SCAN than its usual form), bcc Ta and bcc Nb.", "Our list of phases has no other structure of this formula, so none was compared.", "r²SCAN can give a metal moments that are too large, or that the real one lacks, and can choose the wrong order."], "structure": {"cell": {"a": 3.3, "b": 9.328, "c": 9.327}, "sites": [["Ti", "2a", 0, 0, 0], ["Ta", "2a", 0, 0, 0.4982], ["Ta", "2b", 0.5, 0, 0.7472], ["Ta", "4d", 0, 0.2496, 0.2494], ["Ta", "4e", 0.5, 0.2485, 0.4995], ["Nb", "2b", 0.5, 0, 0.2502]], "relaxed_in": "r²SCAN", "before_relaxation": {"source": "a calculated one from the Alexandria database", "space_group": "Amm2", "cell": {"a": 3.311, "b": 9.361, "c": 9.352}, "sites": [["Ti", "2a", 0, 0, 0], ["Ta", "2a", 0, 0, 0.4983], ["Ta", "2b", 0.5, 0, 0.7479], ["Ta", "4d", 0, 0.2499, 0.2493], ["Ta", "4e", 0.5, 0.2494, 0.4994], ["Nb", "2b", 0.5, 0, 0.2489]]}}, "values": {"formation_energy_eV_per_atom": 0.03, "energy_above_hull_meV_per_atom": 38, "cohesive_energy_eV_per_atom": 7.33, "band_gap_eV": 0.0, "states_at_fermi_level_per_eV_per_atom": 1.39, "unenhanced_sommerfeld_coefficient_mJ_per_K2_per_mol_of_atoms": 3.27, "density_g_per_cm3": 14.19, "volume_Å3_per_atom": 17.95, "magnetic_order": "antiferromagnetic", "kind_of_order_is_decided_in_this_method": true, "net_moment_μB_per_formula_unit": 0.0, "formation_energy_with_spin_orbit_eV_per_atom": 0.026, "band_gap_with_spin_orbit_eV": 0.0, "states_at_fermi_level_with_spin_orbit_per_eV_per_atom": 1.4, "dimensions_of_bonding": 3, "is_polar": true, "nearest_neighbours_Å": {"Ta–Nb": 2.84, "Ta–Ta": 2.85, "Ti–Nb": 2.86}, "neighbours": {"Ti": "2 Nb at 2.86 Å, 10 Ta (6 at 2.87 to 2.88 and 4 at 3.29 to 3.30 Å) and 2 Ti at 3.30 Å", "Ta1": "2 Nb at 2.84 Å and 12 Ta (6 at 2.85 and 6 at 3.29 to 3.31 Å)", "Ta2": "12 Ta (6 at 2.85 to 2.86 and 6 at 3.27 to 3.32 Å) and 2 Ti at 2.88 Å", "Ta3": "2 Nb at 2.85 Å, 10 Ta (6 at 2.86 and 4 at 3.29 to 3.31 Å) and 2 Ti at 3.29 and 3.30 Å", "Ta4": "10 Ta (6 at 2.85 to 2.86 and 4 at 3.27 to 3.32 Å), 2 Ti at 2.87 Å and 2 Nb at 3.28 and 3.31 Å", "Nb": "10 Ta (6 at 2.84 to 2.85 and 4 at 3.28 to 3.31 Å), 2 Ti at 2.86 Å and 2 Nb at 3.30 Å"}, "lowest_mixture_of_other_formulas": [{"formula": "Ta", "space_group": "P-42_1m", "share_of_atoms": 0.667, "formation_energy_eV_per_atom": -0.01, "lies_below_the_elements_reference": true, "structure_is_from": "the Materials Project"}, {"formula": "Ta2Nb3", "space_group": "C2/m", "share_of_atoms": 0.208, "formation_energy_eV_per_atom": -0.005, "structure_is_by_analogy": true}, {"formula": "Ti", "share_of_atoms": 0.125}], "energy_above_that_mixture_meV_per_atom": 38}, "notes_on_the_results": {"notes": ["The relaxed crystal is itself among the listed phases, one from Alexandria."]}, "run_times": {"relaxation_and_ground_state": ["The learned potential PET-MAD, first guess at the structure, which DFT may not use (8 atoms): 15 s on 4 vCPUs (AMD EPYC).", "r²SCAN single point, 14 runs (8 atoms): from 10 s (216 k-points, light settings) to 33 s (216 k-points, spin-polarised, light settings) on 4 vCPUs (AMD EPYC), summing to 5.5 min.", "r²SCAN single point, 6 runs (spin-polarised): from 14 s (16 atoms, 108 k-points, light settings) to 47 s (16 atoms, 320 k-points) on 16 vCPUs (AMD EPYC), summing to 2.2 min.", "r²SCAN relaxation, 4 runs: from 7 s (8 atoms, 252 k-points, 5 steps) to 1.7 min (16 atoms, 320 k-points, spin-polarised, 5 steps) on 16 vCPUs (AMD EPYC), summing to 2.2 min.", "r²SCAN single point with band energies (16 atoms, 320 k-points, bands at 140 k-points, spin-polarised): 67 s on 16 vCPUs (AMD EPYC).", "r²SCAN single point with density of states (16 atoms, 108 k-points, 864-point k-mesh for the density of states, spin-polarised): 53 s on 16 vCPUs (AMD EPYC).", "r²SCAN+SOC single point with density of states (16 atoms, 108 k-points, 864-point k-mesh for the density of states): 2.3 min on 16 vCPUs (AMD EPYC).", "Together these used 2.7 vCPU-hours."]}}